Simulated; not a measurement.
{"formula": "BaEuMgAs2", "space_group": "Cmc2_1", "property": "plasma frequency and Fermi velocity", "method": {"name": "r²SCAN+rVV10", "program": "The DFT code and BoltzTraP2 26.3.1", "known_error": "In our tests on 28 metals, its plasma frequencies missed the measured ones by 13% in the median and were mostly too high, most of all in the magnets Fe and FeSn, at 1.7 and 2.6 times the measured."}, "notes": ["BoltzTraP2 interpolated the bands from 352 irreducible k-points. The sums over the Fermi surface are at 300 K, without spin–orbit coupling. The plasma frequency is Drude's, unscreened. All electrons are taken to have one mean free path λ, which isn't calculated. Correlations that make electrons heavier are left out.", "These are the figures of the magnetic order that is given, and can change much with that order.", "The remaining notes are on the crystal's structure and ground state.", "r²SCAN can make the volume of a compound of divalent Eu 5% too small."], "caution": "Some of these results are doubtful; see the notes after them.", "values": {"plasma_frequency_eV": 0.43, "rms_fermi_velocity_1e5_m_per_s": 1.47, "resistivity_times_mean_free_path_1e-16_ohm_m2": 511, "lowest_plasma_frequency_eV": 0.27, "highest_plasma_frequency_eV": 0.6, "resistivity_times_mean_free_path_along_best_axis_1e-16_ohm_m2": 315, "resistivity_times_mean_free_path_along_worst_axis_1e-16_ohm_m2": null, "spin_polarisation_of_current_percent": 65}, "structure": {"cell": {"a": 4.501, "b": 17.629, "c": 7.308}, "sites": [["Ba", "4a", 0, 0.2005, 0], ["Eu", "4a", 0, 0.0288, 0.3019], ["Mg", "4a", 0, 0.407, 0.1425], ["As", "4a", 0, 0.1634, 0.5527], ["As", "4a", 0, 0.4446, 0.5096]], "relaxed_in": "r²SCAN+rVV10", "starting_structure": "a calculated one, made by putting other elements into a structure from the Materials Project or the Crystallography Open Database and relaxing it with the learned potential PET-OMat"}, "ground_state": {"method": "r²SCAN+rVV10", "program": "dft", "energy_above_hull_meV_per_atom": 0, "magnetic_order": "ferromagnetic", "kind_of_order_is_decided_in_this_method": false}, "notes_on_the_results": {"notes": ["The plasma frequency is 0.60 eV along a, 0.35 along c and 0.27 along b, with a root mean square of 0.43.", "The resistivity times λ is 315 × 10⁻¹⁶ Ω m² along a, 549 along c and 1100 along b, with a harmonic mean of 511. A product of over 999 isn't given as a value, since it is only rough, and the k-mesh's noise can make it far too low.", "The mean plasma frequency is 0.39 eV for the majority spin and 0.18 eV for the minority spin, which add in squares. In these sums the two spins have 0.09 and 0.01 states per eV and atom, with root-mean-square velocities of 1.38 and 2.55 × 10⁵ m/s. With one relaxation time, the current's spin polarisation is 65%, in favour of the majority spin.", "r²SCAN+rVV10 puts europium's filled 4f states too high, so the real crystal may be a semiconductor, with no Fermi surface.", "In this method it has few carriers, whose number rests on a slight overlap of the bands, so these figures are only rough.", "The remaining notes are on the crystal's structure and ground state.", "The magnetic order is undecided, since the lowest states are too close to rank with confidence.", "r²SCAN puts europium's filled 4f states too high, which often closes a gap, and then makes its magnetic order unreliable. In that functional the crystal's electrons nearly fill whole bands, so the real one may well be a semiconductor.", "r²SCAN+rVV10 can choose the wrong magnetic order in a metal."]}, "run_times": {"this_property": ["r²SCAN+rVV10 single point with band energies, 5 runs (10 atoms, 400 k-points, spin-polarised): from 44 s (bands at 70 k-points) to 1.8 min (bands at 136 k-points) on 16 vCPUs, summing to 6.6 min.", "BoltzTraP2, band interpolation and Boltzmann transport, 3 runs (10 atoms, 18 bands): from 4 s (70 irreducible k-points) to 4 s (352 irreducible k-points) on 4 vCPUs (AMD EPYC), summing to 12 s.", "Together these used 1.8 vCPU-hours."]}}